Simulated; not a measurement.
{"formula": "Zr2Pd2InBi", "space_group": "I-42d", "property": "Seebeck coefficient against doping and temperature", "of": {"carriers": "holes"}, "method": {"name": "Boltzmann equation at a constant relaxation time, on r²SCAN's bands with spin–orbit coupling", "program": "The DFT code and BoltzTraP2 26.3.1", "known_error": "In our tests on 18 doped crystals with gaps under 1 eV in r²SCAN, it missed 76 measured coefficients by 24 μV/K in the median, and nine in ten by under 100."}, "notes": ["BoltzTraP2 interpolated the bands from 193 k-points that symmetry leaves distinct, and misses further points near the edges by about 3 meV.", "In an intermetallic compound of a transition metal, HSE06 can make the gap far too wide.", "The undoped values hang on the gap, and the coefficient above all on the assumption that electrons and holes have the same relaxation time. At 300 K they hold only for a perfect crystal, since a real one's defects can outnumber so few carriers.", "Each mass is that of one parabolic band with as many holes and the same conductivity or Seebeck coefficient. Those are of the holes alone, and count the undoped crystal's own among them.", "The values without an axis are for grains of all orientations side by side.", "While one sign of carrier conducts, the coefficient depends on how the relaxation time changes with energy, and not on its length. The second set of values has scattering in proportion to the density of states, which in doped crystals missed measurements by more, nearly always falling short, and sometimes had the wrong sign.", "The highest power factor is sought among the dopings of 10¹⁷ to 10²¹ per cm³ that give the coefficient the carriers' own sign, and leave the Fermi level within 0.5 eV of the gap.", "Doping only moves the Fermi level in the static crystal's bands, which is crude at 10²¹ per cm³. Phonon drag and polarons are left out, and whether the crystal can be so doped or so heated isn't calculated.", "The remaining notes are on the crystal's structure and ground state.", "Without spin–orbit coupling, the gap in r²SCAN of a compound of Pb, Bi or Po can be far wider than the real one, as it is in PbTe and Bi₂Te₃."], "caution": "Some of these results are doubtful; see the notes after them.", "values": {"net_doping_per_cm3": [1e+18, 1e+19, 1e+20, 1e+21], "seebeck_coefficient_microvolt_per_K": {"300 K": [589, 392, 205, 69], "600 K": [-6, 421, 294, 124], "900 K": [-110, -15, 297, 161]}, "seebeck_coefficient_with_scattering_by_density_of_states_microvolt_per_K": {"300 K": [518, 324, 149, 27], "600 K": [-126, 331, 228, 64], "900 K": [-190, -123, 208, 97]}, "seebeck_coefficient_by_axis_microvolt_per_K": {"a": {"300 K": [591, 394, 207, 74], "600 K": [20, 431, 300, 131], "900 K": [-92, 6, 306, 167]}, "c": {"300 K": [586, 388, 200, 58], "600 K": [-62, 397, 280, 106], "900 K": [-150, -63, 271, 143]}}, "conductivity_over_relaxation_time_1e18_per_ohm_m_s": {"300 K": [0.025, 0.25, 2.4, 22], "600 K": [0.11, 0.24, 2.2, 20], "900 K": [0.95, 0.91, 2.1, 17]}, "conductivity_over_relaxation_time_by_axis_1e18_per_ohm_m_s": {"a": {"300 K": [0.025, 0.25, 2.5, 23], "600 K": [0.11, 0.26, 2.4, 22], "900 K": [0.98, 0.95, 2.2, 19]}, "c": {"300 K": [0.023, 0.23, 2.3, 18], "600 K": [0.11, 0.22, 1.9, 16], "900 K": [0.89, 0.83, 1.7, 13]}}, "undoped_seebeck_coefficient_microvolt_per_K": {"300 K": -222, "600 K": -141, "900 K": -120}, "undoped_seebeck_coefficient_with_scattering_by_density_of_states_microvolt_per_K": {"300 K": -333, "600 K": -232, "900 K": -197}, "undoped_seebeck_coefficient_by_axis_microvolt_per_K": {"a": {"300 K": -196, "600 K": -117, "900 K": -102}, "c": {"300 K": -276, "600 K": -190, "900 K": -158}}, "undoped_conductivity_over_relaxation_time_1e18_per_ohm_m_s": {"300 K": 0.00038, "600 K": 0.11, "900 K": 0.96}, "undoped_conductivity_over_relaxation_time_by_axis_1e18_per_ohm_m_s": {"a": {"300 K": 0.00038, "600 K": 0.12, "900 K": 0.99}, "c": {"300 K": 0.00038, "600 K": 0.11, "900 K": 0.9}}, "undoped_carriers_of_each_sign_per_cm3": {"300 K": 5900000000000000.0, "600 K": 1.9e+18, "900 K": 1.7e+19}, "fermi_level_below_the_valence_band_top_eV": {"300 K": [-0.11, -0.04, 0.02, 0.16], "600 K": [-0.23, -0.16, -0.03, 0.14], "900 K": [-0.25, -0.23, -0.11, 0.1]}, "conductivity_mass_in_electron_masses": {"300 K": [1.1, 1.1, 1.2, 1.3], "600 K": [1.3, 1.3, 1.3, 1.4], "900 K": [1.5, 1.5, 1.5, 1.7]}, "seebeck_mass_in_electron_masses": {"300 K": [2.1, 2.1, 2.2, 2.4], "600 K": [2.2, 2.2, 2.3, 2.4], "900 K": [2.3, 2.3, 2.3, 2.3]}, "highest_power_factor_over_relaxation_time_1e10_W_per_m_K2_s": {"300 K": 12, "600 K": 31, "900 K": 44}, "doping_at_that_power_factor_per_cm3": {"300 K": 3e+20, "600 K": 7e+20, "900 K": 9e+20}, "seebeck_coefficient_at_that_power_factor_microvolt_per_K": {"300 K": 128, "600 K": 146, "900 K": 167}, "gap_of_these_bands_eV": 0.47}, "structure": {"cell": {"a": 6.414, "c": 12.87}, "sites": [["Zr", "8c", 0, 0, 0.2447], ["Pd", "8d", 0.247, 0.25, 0.125], ["In", "4a", 0, 0, 0], ["Bi", "4b", 0, 0, 0.5]], "relaxed_in": "r²SCAN", "starting_structure": "a calculated one from the Open Quantum Materials Database"}, "ground_state": {"method": "r²SCAN", "program": "dft", "energy_above_hull_meV_per_atom": 0, "magnetic_order": "none"}, "notes_on_the_results": {"notes": ["The undoped crystal's own electrons and holes change the coefficient by 10 μV/K or more up to 10¹⁹ per cm³ at 600 K and up to 10²⁰ at 900 K, and the second set's often at heavier doping and lower temperature too. Those values, of which some even have their sign reversed, hang on the gap, and on giving electrons and holes the same relaxation time. HSE06 gives these bands a gap of 0.56 eV.", "The bands have a gap of 0.47 eV, against a gap of 0.50 eV without spin–orbit coupling.", "Within 0.3 eV of their top, the valence bands have maxima at Γ (one valley, shared by 2 bands), at Γ (one valley, 0.12 eV lower) and at the zone-boundary point k = (0, 0, 1) (one valley, in one spin–orbit branch, 0.24 eV lower). Here k is in the reciprocal axes of the conventional cell. Valleys with a barrier of under 15 meV between them count as one. Where the coupling parts the spins, a valley that is named for a point may lie beside it."]}, "run_times": {"this_property": ["r²SCAN+SOC single point with band energies, 3 runs (12 atoms, 75 k-points): from 28 s (bands at 20 k-points) to 68 s (bands at 119 k-points) on 16 vCPUs (AMD EPYC), summing to 2.4 min.", "BoltzTraP2, band interpolation and Boltzmann transport (12 atoms, 26 bands, 193 irreducible k-points): 7 s on 4 vCPUs (AMD EPYC).", "BoltzTraP2, band interpolation and search for valleys (12 atoms, 26 bands, 193 irreducible k-points): 4 s on 4 vCPUs (AMD EPYC).", "Together these used 39 vCPU-minutes."]}}